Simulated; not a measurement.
{"title": "Dissociative adsorption, on bare Pt(111): MoOCl₄ dissociates at its bond to Cl", "sort": "dissociative adsorption", "process": "Steps of this sort occur in chemical vapour and atomic layer deposition. These molecules and this surface are one of many combinations that were calculated for comparison, and need not be a working process.", "equation": "MoOCl₄ → MoOCl₃* + Cl*", "notation": "A star marks what is bound to the surface.", "surface": "bare Pt(111)", "molecules": ["MoOCl₄, tetrachlorooxomolybdenum"], "series": [{"series": "on several surfaces: MoOCl₄ dissociates at its bond to Cl", "what_changes": "the surface", "here": "bare Pt(111)"}, {"series": "on bare Pt(111): a precursor of Mo dissociates at its bond to Cl", "what_changes": "the rest of the precursor", "here": "MoOCl₄"}], "method": {"slab": "The slab was cut from the bulk crystal, with 4 atomic layers. The lowest 2 are held at the bulk's places. The cell has r²SCAN+rVV10's own lattice constants. For this record DFT relaxed all but the 32 held atoms of the slab's 64 (Pt₆₄), in a periodic cell of 11.10 by 11.10 Å at 120° (1.07 nm²) that is 25 Å high.", "dft": "Plane-wave PAW DFT in our DFT code, with a cutoff of 570 eV (around which the plane waves fade out), a 3×3 mesh of k-points centred on Γ, Gaussian smearing of 0.2 eV and a dipole correction. Each gas is one molecule in a box, at the same cutoff. Structures were converged on r²SCAN+rVV10's own forces, to 0.03 eV/Å unless a doubt says otherwise, by our optimiser, in which a learned potential only chooses the next point. Each energy is then a single point with a search for lower electronic states, magnetic ones included. The values in rev-vdW-DF2 and RPBE are such single points on r²SCAN+rVV10's structures, and not those methods' own minima or saddles. RPBE has no dispersion term, so can put a state that dispersion binds, as it does a large adsorbed molecule, far too high.", "search": "Paths were searched with the potential PET-MAD (PET-MAD-S 1.6, learned from r²SCAN without spin), with D3(BJ) added. From 6 choices of reacting atoms it relaxed 224 poses with the bonds half made, tried to climb from 33 of them to saddles, and drove the bonds from 20 other starts, and found 16 paths, repeats included. The choices were of these sorts: over one Pt atom; with the molecule's Mo brought to a Pt atom bonded to nine Pt, and its Cl to a Pt atom bonded to nine Pt; with only the ligand brought to a Pt atom bonded to nine Pt. A second learned potential made 192 further searches for saddles and relaxed 200 poses of the adsorbed gas. The path that is given began as the second potential's proposal. 7 of the lowest paths were then tried in DFT. The record gives one that runs downhill from the gas if there is one, and otherwise the lowest, preferring those without side reactions. Each saddle has a negative curvature in DFT, and was followed down on both sides. A lower path, or another reaction altogether, may exist. Any barrier between the gas and the path's start wasn't searched for in DFT.", "zero_point_terms": "They are harmonic, from the vibrations of 8 atoms at and around the reacting bonds, with all the others held. Each is for r²SCAN+rVV10's own states, and needn't suit a method whose value is between others.", "warnings": "The optimiser's points go through the program's interface for dynamics, which can warn of a trajectory's energy whenever the search jumps to an unrelated structure. A real change of electronic state at a given structure shows against its single point, and is then listed as a doubt."}, "known_errors": ["This sort of step missed our check against measurements. Against 10 barriers from the gas to the dissociation of H₂, CH₄ and NH₃ on elemental metals, derived from experiments, r²SCAN+rVV10 was off by 0.34 eV on average (55% of their mean size), and too low in 9. Of 24 differences over 0.3 eV between those cases, r²SCAN+rVV10 had the right sign in 24, and was off by 0.26 eV (35%) on average. Most of the references are for a rigid face, where ours relaxes. That of H₂ on Ru is on the way in from the gas, where ours is a later saddle. No precursor was checked.", "In 97 random steps of this kind, searched with one potential, a second search with twice the tries found a path more than 0.1 eV lower, or one with no barrier, in 16, where barriers averaged 0.9 eV. Three slower ones hadn't ended, and neither search can find a mechanism that wasn't among its routes.", "On our structures, mostly of non-metals, VASP's single points repeated 133 of r²SCAN+rVV10's barriers to 0.008 eV on average (1% of their mean size), and 159 reaction energies to 0.012 eV (1%). A finer k-mesh moved such values by under 0.01 eV on average (under 1%), and by 0.17 eV at most.", "Energies are electronic ones, extrapolated to no smearing, with no zero-point, thermal or entropy terms and no spin–orbit coupling. They hold for this slab and coverage, and the slab's size wasn't varied for this case."], "doubts": ["Some of these results are doubtful; see the notes after them."], "reacting_bonds": {"site_and_mechanism": "with the molecule's Mo brought to a Pt atom bonded to nine Pt, and its Cl to a Pt atom bonded to nine Pt", "bonds_to_break": ["Mo65–Cl68"], "pairs_that_the_search_drew_together": ["Mo65–Pt60", "Cl68–Pt57"]}, "outcome": "One saddle was found on the path.", "values": [{"quantity": "barrier, for a later part of the step", "definition": "The energy of the saddle less that of the path's start.", "eV": {"r²SCAN+rVV10": 0.14, "rev-vdW-DF2": 0.07, "RPBE": -0.01}, "agreement": "The slab's 2 methods with dispersion span 0.07 eV, or 50% of r²SCAN+rVV10's value.", "zero_point_term_to_add_eV": {"r²SCAN+rVV10": -0.01}}, {"quantity": "saddle's energy from the gas, for a later part of the step", "definition": "The energy of the saddle less that of the reactants apart. It's negative where the saddle lies below the gas's level.", "eV": {"r²SCAN+rVV10": -2.63, "rev-vdW-DF2": -1.97, "RPBE": -0.18}, "agreement": "The slab's 2 methods with dispersion agree on the sign, and span 0.66 eV, or 25% of r²SCAN+rVV10's value. RPBE, without dispersion, has the same sign as r²SCAN+rVV10.", "zero_point_term_to_add_eV": {"r²SCAN+rVV10": 0.0}}, {"quantity": "reverse barrier, for a part of the step", "definition": "The energy of the saddle less that of the path's end.", "eV": {"r²SCAN+rVV10": 0.33, "rev-vdW-DF2": 0.2, "RPBE": 0.17}, "agreement": "The slab's 2 methods with dispersion span 0.13 eV, or 39% of r²SCAN+rVV10's value.", "zero_point_term_to_add_eV": {"r²SCAN+rVV10": -0.01}}, {"quantity": "largest rise", "definition": "Each method's own largest rise from one state to a later one, between the reactants and the products, among the states that it calculated. In r²SCAN+rVV10 it's from the path's start to the saddle.", "eV": {"r²SCAN+rVV10": 0.14, "rev-vdW-DF2": 0.07, "RPBE": 0.22}, "agreement": "The slab's 2 methods with dispersion span 0.07 eV, or 50% of r²SCAN+rVV10's value.", "zero_point_term_to_add_eV": {"r²SCAN+rVV10": -0.01}}, {"quantity": "adsorption energy", "definition": "The energy of the adsorbed complex less that of the reactants apart. It's negative where the gas binds, before it reacts. Only places near the reacting sites were searched.", "eV": {"r²SCAN+rVV10": -2.57, "rev-vdW-DF2": -1.79, "RPBE": 0.22}, "agreement": "The slab's 2 methods with dispersion agree on the sign, and span 0.78 eV, or 30% of r²SCAN+rVV10's value. RPBE, without dispersion, has the opposite sign to r²SCAN+rVV10.", "zero_point_term_to_add_eV": {"r²SCAN+rVV10": 0.0}}, {"quantity": "reaction energy", "definition": "The energy of the path's end less that of the reactants apart. It's negative where the step releases energy. The product is the minimum in which this path ends, and may not be the lowest.", "eV": {"r²SCAN+rVV10": -2.96, "rev-vdW-DF2": -2.17, "RPBE": -0.34}, "agreement": "The slab's 2 methods with dispersion agree on the sign, and span 0.79 eV, or 27% of r²SCAN+rVV10's value. RPBE, without dispersion, has the same sign as r²SCAN+rVV10.", "zero_point_term_to_add_eV": {"r²SCAN+rVV10": 0.0}}], "notes": ["A separate search over sites and conformers found no product of this equation alone that lies more than 0.05 eV below this path's.", "In the potential, 3 of the 16 paths that were found reached the product with no saddle.", "No rate is given, since the barrier or the vibrations that were calculated don't support one.", "In rev-vdW-DF2 the atoms' moments differ much from r²SCAN+rVV10's in the path's start, the saddle and the path's end.", "In RPBE the atoms' moments differ much from r²SCAN+rVV10's in the path's start, the saddle and the path's end."], "states": {"about": "All of these are r²SCAN+rVV10's, unless a key names another method. An atom's number is its place in the cell, and a bonded neighbour is any atom within about 1.3 times the sum of the covalent radii, which at a saddle can be a mere contact. Energies count from the surface before the step, with any arriving gas far away. An imaginary wavenumber is from DFT's curvature along a direction that the optimiser's model gave, so its size is a lower limit. Atoms' moments are Hirshfeld's. Where a molecule has no bound empty level, its LUMO is a state of its box. A d band's centre is taken from 10 eV below the Fermi level to 5 eV above. The dipole is the whole cell's, and is positive where its positive end is on top.", "in_order": [{"state": "the surface before the step", "is": "a minimum", "bonded_neighbours_Å": {"Pt57": "9 Pt at 2.78 to 2.79", "Pt60": "9 Pt at 2.77 to 2.79"}, "bader_charges_e": {"Pt57": -0.05, "Pt60": -0.05}, "work_function_eV": 5.82, "d_band_centres_from_the_fermi_level_eV": {"Pt57": -2.42, "Pt60": -2.43}, "dipole_e_Å": 0.0}, {"state": "the arriving gas", "is": "a molecule of MoOCl₄", "lengths_Å": {"Mo65–Cl68": 2.29}, "bonded_neighbours_Å": {"Mo65": "O66 1.65, Cl70 2.29, Cl67 2.29, Cl69 2.29, Cl68 2.29", "Cl68": "Mo65 2.29"}, "bader_charges_e": {"Mo65": 2.39, "Cl68": -0.44}, "homo_lumo_gap_eV": {"r²SCAN+rVV10": 1.66}}, {"state": "the adsorbed complex", "is": "a minimum off the path, the lowest that was found with the gas whole, which may lie at another site", "energy_eV": -2.57, "lengths_Å": {"Mo65–Cl68": 2.67, "Mo65–Pt60": 2.64, "Cl68–Pt56": 2.38}, "bonded_neighbours_Å": {"Pt56": "Cl68 2.38, 9 Pt at 2.74 to 2.88", "Pt60": "Mo65 2.64, 9 Pt at 2.74 to 2.83", "Mo65": "O66 1.67, Cl69 2.39, Cl67 2.44, Cl70 2.45, Cl68 2.67, Pt60 2.64", "Cl68": "Pt56 2.38, Mo65 2.67"}, "bader_charges_e": {"Pt56": 0.11, "Pt60": -0.25, "Mo65": 2.07, "Cl68": -0.41, "sum over the atoms from the gas": -0.32}, "moments_muB": {"cell": 0.71, "Pt56": 0.0, "Pt60": 0.0, "Mo65": 0.85, "Cl68": 0.03}, "work_function_eV": 5.86, "dipole_e_Å": -0.02, "other_bonds_since_the_reactants": "Pt56–Cl68, Pt59–Cl70, Pt61–Cl67 and Pt64–Cl69 formed"}, {"state": "the path's start", "is": "a minimum", "energy_eV": -2.77, "lengths_Å": {"Mo65–Cl68": 3.03, "Mo65–Pt60": 2.58, "Cl68–Pt57": 2.45}, "bonded_neighbours_Å": {"Pt57": "Cl68 2.45, 9 Pt at 2.69 to 2.94", "Pt60": "Mo65 2.58, 9 Pt at 2.75 to 2.94", "Mo65": "O66 1.66, Cl69 2.30, Cl70 2.43, Cl67 2.43, Pt60 2.58", "Cl68": "Pt57 2.45, Pt61 2.45"}, "bader_charges_e": {"Pt57": 0.07, "Pt60": -0.23, "Mo65": 2.05, "Cl68": -0.37, "sum over the atoms from the gas": -0.37}, "moments_muB": {"cell": -1.67, "Pt57": -0.02, "Pt60": 0.02, "Mo65": 0.71, "Cl68": 0.0}, "work_function_eV": 6.1, "dipole_e_Å": -0.17, "other_bonds_since_the_reactants": "Pt56–Cl67, Pt61–Cl68 and Pt64–Cl70 formed"}, {"state": "the saddle", "is": "a saddle", "energy_eV": -2.63, "lengths_Å": {"Mo65–Cl68": 3.56, "Mo65–Pt60": 2.49, "Cl68–Pt57": 2.31}, "imaginary_wavenumber_per_cm": 48, "bonded_neighbours_Å": {"Pt57": "Cl68 2.31, 9 Pt at 2.78 to 2.85", "Pt60": "Mo65 2.49, 9 Pt at 2.78 to 2.86", "Mo65": "O66 1.66, Cl69 2.29, Cl67 2.40, Cl70 2.43, Pt60 2.49", "Cl68": "Pt57 2.31"}, "bader_charges_e": {"Pt57": 0.12, "Pt60": -0.25, "Mo65": 2.06, "Cl68": -0.38, "sum over the atoms from the gas": -0.35}, "moments_muB": {"cell": -3.09, "Pt57": -0.02, "Pt60": 0.02, "Mo65": 0.61, "Cl68": 0.0}, "work_function_eV": 6.16, "dipole_e_Å": -0.2, "other_bonds_since_the_reactants": "Pt56–Cl67 and Pt64–Cl70 formed"}, {"state": "the path's end", "is": "a minimum", "energy_eV": -2.96, "lengths_Å": {"Mo65–Cl68": 4.61, "Mo65–Pt60": 2.51, "Cl68–Pt57": 2.47}, "bonded_neighbours_Å": {"Pt57": "Cl68 2.47, 9 Pt at 2.66 to 2.95", "Pt60": "Mo65 2.51, 9 Pt at 2.72 to 2.85", "Mo65": "O66 1.66, Cl69 2.29, Cl70 2.44, Cl67 2.45, Pt60 2.51", "Cl68": "Pt58 2.46, Pt57 2.47, Pt62 2.47"}, "bader_charges_e": {"Pt57": 0.05, "Pt60": -0.26, "Mo65": 2.04, "Cl68": -0.31, "sum over the atoms from the gas": -0.35}, "moments_muB": {"cell": -1.6, "Pt57": -0.03, "Pt60": 0.04, "Mo65": 0.71, "Cl68": -0.01}, "work_function_eV": 5.96, "dipole_e_Å": -0.09, "other_bonds_since_the_reactants": "Pt56–Cl67, Pt58–Cl68, Pt62–Cl68 and Pt64–Cl70 formed"}]}, "structures": {"about": "Positions in Å of the reacting groups and the atoms that hold them, with the vacuum along +z. The slab is periodic in its plane, so two bonded atoms may be printed a cell apart. The minima and saddles are r²SCAN+rVV10's.", "the path's start": "Pt56 4.15 4.11 12.87; Pt57 5.50 6.59 12.82; Pt58 4.14 8.95 12.80; Pt60 6.94 4.03 12.82; Pt61 8.37 6.59 12.82; Pt62 6.94 8.98 12.74; Pt64 9.72 4.11 12.87; Mo65 6.94 3.56 15.36; O66 6.94 1.92 15.60; Cl67 4.55 4.01 15.24; Cl68 6.94 6.54 14.81; Cl69 6.94 4.50 17.46; Cl70 9.32 4.01 15.24", "the saddle": "Pt56 4.14 4.00 12.88; Pt57 5.56 6.46 12.84; Pt58 4.15 8.84 12.77; Pt60 6.94 4.01 12.89; Pt61 8.37 6.46 12.75; Pt62 6.97 8.87 12.77; Pt64 9.72 4.03 12.88; Mo65 6.88 3.51 15.33; O66 6.98 1.87 15.58; Cl67 4.51 3.83 15.27; Cl68 6.08 6.96 15.04; Cl69 6.91 4.52 17.39; Cl70 9.25 4.06 15.24", "the path's end": "Pt56 4.13 3.98 12.89; Pt57 5.55 6.33 12.76; Pt58 4.06 8.87 12.79; Pt60 6.95 3.98 12.89; Pt61 8.35 6.43 12.75; Pt62 7.03 8.88 12.79; Pt64 9.72 4.02 12.87; Mo65 6.94 3.71 15.39; O66 6.94 2.15 15.93; Cl67 4.51 4.03 15.26; Cl68 5.54 8.02 14.56; Cl69 6.93 5.35 16.99; Cl70 9.35 4.06 15.25"}, "notes_on_the_results": {"doubts": ["At the path's start Mo65–Cl68 parted already. No saddle was located for that, and one may lie higher.", "A lower electronic state turned up at the path's start and the path's end, and was relaxed there. The path itself was followed in a higher one.", "One of the potential's lowest adsorbed complexes reacted as DFT relaxed it, by this step or another, so there may be a way with no barrier, or a deeper well before the saddle.", "The barrier counts from the path's start, in which a bond has already changed, and which lies 0.20 eV below the whole adsorbed gas.", "The program warned of the electronic state or energy of the surface before the step (unconfirmed nonmagnetic state).", "The program warned of the electronic state or energy of the path's start (unconfirmed state).", "The single point of the saddle, whose energy is the one used, lies 0.07 eV below the run that made its structure, so the two are probably in different electronic states.", "The program warned of the electronic state or energy of the path's end (unconfirmed state).", "The program warned of the electronic state or energy of the adsorbed complex (unconfirmed state)."]}, "run_times": ["search for the step's paths with the learned potential PET-MAD and D3(BJ) (70 atoms): 2,952 s on 16 vCPUs (AMD EPYC).", "first guesses at the step's saddles with the learned potential PET-MAD and D3(BJ) (70 atoms): 345 s on 16 vCPUs (AMD EPYC).", "searches for saddles and their ends with a learned potential, and not DFT, 3 runs (70 atoms): 7 to 133 s each on one shared H100.", "turning groups about their bonds, with no energies: 2 s on 4 vCPUs (AMD EPYC).", "relaxations with a learned potential, and not DFT, 2 runs (70 atoms): 11 to 59 s each on one shared H100.", "checks of the proposed structures with the learned potential PET-MAD and D3(BJ), 2 runs (70 atoms): 12 to 64 s each on 8 vCPUs (AMD EPYC).", "r²SCAN+rVV10 relaxation in our DFT code, with the learned potential PET-MAD choosing the steps, 9 runs (64 to 70 atoms): 84 to 309 s each on 16 vCPUs (AMD EPYC).", "r²SCAN+rVV10 single point in our DFT code, with a search for lower electronic states, 12 runs (64 to 70 atoms): 1,506 to 14,445 s each on 16 vCPUs (AMD EPYC, Intel Xeon).", "r²SCAN+rVV10 relaxation of a molecule in our DFT code, with the learned potential PET-MAD choosing the steps (6 atoms): 39 s on 8 vCPUs (AMD EPYC).", "r²SCAN+rVV10 single point of a molecule in our DFT code, with a search for lower electronic states (6 atoms): 34 s on 8 vCPUs (AMD EPYC).", "r²SCAN+rVV10 search for saddles and their ends in our DFT code, with the learned potential PET-MAD choosing the steps (70 atoms): 8,174 s on 16 vCPUs (AMD EPYC).", "r²SCAN+rVV10 search for saddles and their ends in our DFT code, with the learned potential PET-MAD choosing the steps (70 atoms): 54,065 s on 32 vCPUs (Intel Xeon).", "r²SCAN+rVV10 single point in our DFT code, with a search for lower electronic states, 12 runs (70 atoms): 993 to 3,007 s each on 32 vCPUs (AMD EPYC, AMD EPYC 9755, Intel Xeon).", "r²SCAN+rVV10 relaxation in our DFT code, with the learned potential PET-MAD choosing the steps, 10 runs (70 atoms): 910 to 3,876 s each on 32 vCPUs (AMD EPYC, Intel Xeon).", "search for the lowest product with the learned potential PET-MAD and D3(BJ) (70 atoms): 357 s on 16 vCPUs (AMD EPYC).", "rev-vdW-DF2 single point of a molecule in our DFT code, with a search for lower electronic states (6 atoms): 17 s on 8 vCPUs (AMD EPYC).", "RPBE single point of a molecule in our DFT code, with a search for lower electronic states (6 atoms): 10 s on 8 vCPUs (AMD EPYC).", "rev-vdW-DF2 single point in our DFT code, with a search for lower electronic states (64 atoms): 333 s on 16 vCPUs (AMD EPYC).", "RPBE single point in our DFT code, with a search for lower electronic states (64 atoms): 292 s on 16 vCPUs (AMD EPYC).", "rev-vdW-DF2 single points on 3 structures in our DFT code, with a search for lower electronic states (70 atoms): 1,568 s on 32 vCPUs (Intel Xeon).", "RPBE single points on 3 structures in our DFT code, with a search for lower electronic states (70 atoms): 564 s on 32 vCPUs (AMD EPYC).", "r²SCAN+rVV10 force constants by finite differences in our DFT code, 3 runs (70 atoms): 2,775 to 7,645 s each on 32 vCPUs (AMD EPYC, Intel Xeon).", "r²SCAN+rVV10 force constants by finite differences in our DFT code (6 atoms): 107 s on 8 vCPUs (AMD EPYC).", "r²SCAN+rVV10 force constants by finite differences in our DFT code, 2 runs (64 to 70 atoms): 392 to 5,838 s each on 16 vCPUs (AMD EPYC, Intel Xeon).", "rev-vdW-DF2 single point in our DFT code, with a search for lower electronic states (70 atoms): 448 s on 32 vCPUs (Intel Xeon).", "RPBE single point in our DFT code, with a search for lower electronic states (70 atoms): 299 s on 32 vCPUs (AMD EPYC)."]}